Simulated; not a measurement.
{"formula": "Li2Mn3F8", "space_group": "P-1", "property": "orbital make-up of the electronic states", "method": {"name": "r²SCAN+U (U = 1.7 eV on Mn), with Löwdin's projections of the states", "program": "our DFT code", "known_error": "In our tests on eleven compounds of Cr to Ni, VASP's U, which acts on other orbitals than our DFT code's, gave the d states 1 to 9 points more of the valence edge, in one made the lowest empty state another band's, and moved the d states' centre up by up to 0.4 eV and the anion's p down by up to 0.6 in the five where those were compared, while another choice of orbitals often changes a share by 10 to 60% of itself."}, "notes": ["Our DFT code projects the states on free atoms' orbitals, made orthogonal by Löwdin's method, and our own script averages over energy, so counts and shares are approximate.", "A shell's centre is the mean energy of the middle 80% of its filled states, over all its element's atoms, and its marks are the means around their 10% and 90% points. Its count includes its share of the bonds, so a formally empty shell has one too.", "What a shell has below the lowest energy that is counted, as in the 2s bands of N, O and F, is left out, so its count can be short.", "Energies are from the valence-band top, and states are counted down to −12 eV. A shell may have gaps between its marks, so its centre is a mean and needn't be a level. Weight in a distant band can pull a mark far out, and the centre too.", "The U lowers the filled states of the shell that it acts on and raises the empty ones, so these figures depend on its size.", "The shares of the highest filled and the lowest empty state are means over any states that are degenerate with them. Those within 0.3 eV can differ, since a flatter band nearby can outweigh that state.", "The remaining notes are on the crystal's structure and ground state.", "In our tests on five chlorides and bromides, the gap in r²SCAN with a U was up to 1.5 eV too narrow. We have tested no fluoride, whose gap may be several eV too narrow.", "r²SCAN+U can choose the wrong magnetic order, or give one to a crystal that really has none."], "caution": "Some of these results are doubtful; see the notes after them.", "values": {"filled_shells": {"Mn 3d": {"electrons_per_atom": 5.1, "centre_eV": -1.84, "lower_mark_eV": -5.2, "upper_mark_eV": -0.3}, "F 2p": {"electrons_per_atom": 5.8, "centre_eV": -4.47, "lower_mark_eV": -5.7, "upper_mark_eV": -2.9}}, "shares_within_0.3_eV_of_the_valence_band_top_percent": {"Mn 3d": 71, "F 2p": 27, "the rest": 2}, "shares_within_0.3_eV_of_the_conduction_band_bottom_percent": {"F 2p": 3, "the rest": 96}, "shares_of_the_highest_filled_state_percent": {"Mn 3d": 70, "F 2p": 28, "the rest": 2}, "shares_of_the_lowest_empty_state_percent": {"F 2p": 2, "the rest": 98}, "other_spins_edge_below_the_valence_band_top_eV": 0.24, "other_spins_edge_above_the_conduction_band_bottom_eV": 0.37, "top_and_bottom_have_opposite_spins": true}, "structure": {"cell": {"a": 5.308, "b": 5.841, "c": 5.927, "alpha": 72.05, "beta": 89.86, "gamma": 61.77}, "sites": [["Li", "2i", 0.4618, 0.0856, 0.2576], ["Mn", "1a", 0, 0, 0], ["Mn", "2i", 0.2291, 0.532, 0.6534], ["F", "2i", 0.2208, 0.2309, 0.9532], ["F", "2i", 0.2242, 0.257, 0.4661], ["F", "2i", 0.2901, 0.7678, 0.8164], ["F", "2i", 0.3135, 0.7516, 0.3236]], "relaxed_in": "r²SCAN+U (U = 1.7 eV on Mn)", "starting_structure": "a calculated one from the Materials Project"}, "ground_state": {"method": "r²SCAN+U", "program": "our DFT code", "energy_above_hull_meV_per_atom": 22, "magnetic_order": "ferrimagnetic"}, "notes_on_the_results": {"notes": ["The rest of the states lies in shells that aren't named, such as most elements' outer s, or in no orbital, as between the atoms. At the conduction-band bottom it is so large that the named shells are a poor description. Most metals' empty p shells aren't projected on, so their neighbours' counts and shares take in part of that weight.", "The remaining notes are on the crystal's structure and ground state.", "Learned potentials relaxed some other structures of this formula and put them higher, and DFT didn't calculate them, so one may still be lower."]}, "run_times": {"this_property": ["Our DFT code, r²SCAN+U single point with density of states (13 atoms, 150 k-points, 1,440-point k-mesh for the density of states, spin-polarised): 1.9 min on 16 vCPUs (Intel Xeon)."]}}